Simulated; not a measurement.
{"property": "hyperfine couplings of a paramagnetic defect, as ESR and ENDOR would see them", "host": "Hf₀.₅Zr₀.₅O₂ in hafnia's polar orthorhombic form, with Hf and Zr in alternate (001) planes", "formula": "HfZrO4", "defect": "Sc on a site of Hf next to Sr on a site of Hf", "symbol": "Sc_Hf–Sr_Hf", "charge": 0, "spin_S": "1/2", "method": "Every coupling is calculated by DFT, and not measured, in the plane-wave PAW program VASP 6.6.1 (a patched build), with the tensors as in Szász, Hornos, Marsman and Gali (Phys. Rev. B 88, 075202). Each is under its method's name: the screened hybrid HSE06; DD-PBE0, an unscreened hybrid with a share of 1/ε∞ = 0.205 of exact exchange (with ε∞ from r²SCAN in our DFT code); the meta-GGA r²SCAN; or the GGA PBEsol. With less exact exchange a trapped carrier tends to spread further. The cell has 144 sites, on r²SCAN's lattice from our DFT code, with the Γ point alone, a cutoff of 400 eV and the PAW files Hf_sv, O, Sc_sv, Sr_sv_GW and Zr_sv_GW. The starting structure and the spin came from an earlier search over sites, shapes and spins, in r²SCAN and HSE06 in our DFT code. HSE06 relaxed it at that spin, aiming at forces under 0.05 eV/Å. Each method was then made self-consistent at that one structure and spin, from HSE06's orbitals. The contact term includes VASP's perturbative term for the core's polarisation at O and Sc, which VASP finds with a GGA's potential in every method. It leaves out the frozen core's polarisation at Hf, Sr and Zr. No quadrupole coupling is given for Hf, as the field gradient there depends too much on the PAW file or on spin–orbit coupling. The calculation is scalar-relativistic, with no spin–orbit coupling, and so has no g shift and no orbital term. It has no vibrations either. Nuclear spins, moments and abundances are from EasySpin's table, after Stone (IAEA INDC(NDS)-0658 and 0650).", "lab_check": "For nuclei other than transition-metal guests' own, the method passed its check against 73 measured couplings of 45 centres: HSE06's median error in a coupling's size was 7%, with 65 within 30%. DD-PBE0's was 7%, r²SCAN's 10% and PBEsol's 19%. HSE06's median error in 16 measured quadrupole couplings' sizes was 8%, and 58 of 71 centres had the point group of their source's model. Signs weren't checked, and many of the measured values were read from abstracts or from others' tables. Another 8 measured centres have no finished calculation.", "known_error": "In tests in HSE06 on a few centres, the largest coupling of the atom with the most spin changed by up to 7% in a cell twice as large (5 centres, in SiC, AlN, Si₃N₄ and HfO₂), by up to 3% with a higher cutoff and finer grids (9 centres), and by under 1% when relaxed further (10). In the first two of those tests, weaker couplings changed by up to 11% and 6%. All of those were at the Γ point. For five more centres in smaller cells of InGaZnO₄, In₂O₃ and ZnO, three of them at a mean-value point, the higher cutoff and finer grids changed none by over 4%. In narrower gaps the spin reaches further, and the errors are larger: for Se⁺ in Si, in PBEsol, 512 sites on a mesh changed the nearest Si's coupling by about 20%, and a weaker one by over a factor of two. Each PAW file was tested on a few small radicals or free ions, against all-electron X2C in PySCF in the same functional, with the coupling's operator by our own code. Each isotope below has VASP's error in a for the worst test with s-like spin, and for the worst with pure p or d spin, whose a comes from polarisation alone, where there was such a test. Those errors are percentages of the all-electron HSE06 value, and a positive one lies on the side away from zero. With p or d spin, much of r²SCAN's and PBEsol's difference from HSE06 in a is this error in the core's treatment, so b and the atoms' spins compare the functionals more fairly. The field gradients weren't tested in that way. Quadrupole couplings of B, Zn, Ga, Ge and In may be somewhat off. Searching 61 defects again, with three times the random moves, found a lower state at 7 of their 183 stable charges (4%).", "definitions": "Couplings are for H = S·A·I, with the state's whole spin S, and include the sign of the isotope's magnetic moment. The isotropic part a is the contact term. The axial part b is half of the dipolar principal value of largest size, so an axial tensor has a + 2b along its axis and a − b across it. At g = 2, 28.0 MHz splits a line by 1 mT. Vzz is the electric field gradient's principal value of largest size, and η is |Vxx − Vyy|/|Vzz|. In the methods other than HSE06, b and Vzz are from the principal values whose axes lie nearest to HSE06's. An atom's spin is the net spin, in electrons, of all the space that is nearer to it than to any other atom, so a vacancy's is shared among its neighbours. The parts by angular momentum are those within its PAW sphere, which misses much of a diffuse orbital and can take in some of a neighbour's. Places are in Å from the defect's middle. They and the axes are in the Cartesian frame of the primitive cell below. A small v is a vacancy.", "notes": ["The search met a lower state, at this charge or another, in which the host had rearranged further or another defect had formed. That state wasn't taken as a start.", "A small a of Zr is rough, and wasn't used in finding the point group. The couplings were calculated with VASP's fine grid doubled. "], "structure_in_HSE06": {"in_words": "One Sr lies on a 7-fold site of Hf, with 8 O at 2.32 to 3.12 Å. One Sc lies 0.30 Å from a 7-fold site of Hf, with 7 O at 2.02 to 2.27 Å. Those two atoms are 3.89 Å apart. Of the host's other atoms, these have drawn together: O–O from 2.72 to 1.47 Å.", "atoms_as_element_x_y_z_spin": ["Sr -1.33 1.42 -0.06 0.02", "Sc 1.33 -1.42 0.06 0.00", "O -0.12 -2.19 1.24 0.00", "O 1.31 0.40 -0.90 0.00", "O 2.58 -2.59 1.22 0.00", "O 2.45 -2.53 -1.36 0.00", "O 1.88 -0.19 1.81 0.00", "O 2.74 0.07 -0.84 0.00", "O -0.25 -2.18 -1.37 0.00", "O -2.22 -0.59 -0.81 0.61", "O -2.81 2.63 1.26 0.00", "O -0.71 0.48 2.05 0.00", "O -0.05 2.94 -1.43 0.00", "O 0.01 2.95 1.26 0.01", "O -2.99 2.64 -1.40 0.00", "O -2.88 -2.50 -1.31 0.34"]}, "spin_on_all_atoms_by_element": {"HSE06": {"Hf": -0.02, "O": 1.0, "Sc": 0.0, "Sr": 0.02, "Zr": -0.01}, "DD-PBE0": {"Hf": -0.02, "O": 1.0, "Sc": 0.0, "Sr": 0.02, "Zr": -0.01}, "r²SCAN": {"Hf": -0.02, "O": 1.0, "Sc": 0.0, "Sr": 0.02, "Zr": -0.01}, "PBEsol": {"Hf": -0.01, "O": 0.99, "Sc": 0.0, "Sr": 0.02, "Zr": 0.0}}, "isotopes": {"⁸⁷Sr": {"I": "9/2", "γ/2π_MHz/T": -1.851, "Q_barn": 0.305, "natural_abundance_percent": 7.0, "tests_on_radicals": {"with s-like spin": {"all_electron_a_in_HSE06_MHz": -405, "VASP's_error_percent": {"HSE06": -2, "r²SCAN": 24, "PBEsol": -1}}, "VASP's_error_in_b_in_HSE06_percent": 8}}, "⁴⁵Sc": {"I": "7/2", "γ/2π_MHz/T": 10.359, "Q_barn": -0.22, "natural_abundance_percent": 100.0, "tests_on_radicals": {"with pure d spin": {"all_electron_a_in_HSE06_MHz": -230, "VASP's_error_percent": {"HSE06": 3, "r²SCAN": -24, "PBEsol": 4}}, "with s-like spin": {"all_electron_a_in_HSE06_MHz": 1569, "VASP's_error_percent": {"HSE06": -4, "r²SCAN": 1, "PBEsol": -4}}, "VASP's_error_in_b_in_HSE06_percent": 13}}, "¹⁷O": {"I": "5/2", "γ/2π_MHz/T": -5.774, "Q_barn": -0.0256, "natural_abundance_percent": 0.038, "tests_on_radicals": {"with s-like spin": {"all_electron_a_in_HSE06_MHz": -275, "VASP's_error_percent": {"HSE06": 3, "r²SCAN": 15, "PBEsol": 6}}, "with pure p spin": {"all_electron_a_in_HSE06_MHz": -58.8, "VASP's_error_percent": {"HSE06": 5, "r²SCAN": 69, "PBEsol": 19}}, "VASP's_error_in_b_in_HSE06_percent": 2}}, "⁹¹Zr": {"I": "5/2", "γ/2π_MHz/T": -3.975, "Q_barn": -0.176, "natural_abundance_percent": 11.22, "tests_on_radicals": {"with pure d spin": {"all_electron_a_in_HSE06_MHz": 241, "VASP's_error_percent": {"HSE06": 16, "r²SCAN": 58}}, "with s-like spin": {"all_electron_a_in_HSE06_MHz": -255, "VASP's_error_percent": {"HSE06": -12, "r²SCAN": -9, "PBEsol": -10}}, "VASP's_error_in_b_in_HSE06_percent": 0}}, "¹⁷⁷Hf": {"I": "7/2", "γ/2π_MHz/T": 1.728, "Q_barn": 3.37, "natural_abundance_percent": 18.6, "tests_on_radicals": {"with pure d spin": "none", "with s-like spin": {"all_electron_a_in_HSE06_MHz": 511, "VASP's_error_percent": {"HSE06": 10, "r²SCAN": 10, "PBEsol": 12}}, "VASP's_error_in_b_in_HSE06_percent": -7}}}, "about_the_shells": "No symmetry was imposed on the runs. The approximate point group has those of the crystal's operations that keep the nearby atoms within 0.07 Å (0.2 Å in a flexible network, if its bonds match), and the main spins and their couplings within 15%, in HSE06 or on a mesh if one was run. Spins and tensors are averaged over it, since the supercell and its k-point often have less symmetry than the defect. Where they split like nuclei by more than that, the group found is too low. A shell is the nuclei of one element that lie about as far from the defect's middle and whose principal values match within about 5% of the largest, by symmetry or by chance. Its values are their mean, and its place, neighbours and axis are those of one of them. Only the defect's own atoms, those with the most spin and the most strongly coupled are given, and none that lies nearly as close to the defect's image in the next cell. The values are for one frozen structure, whose spin can be gathered on fewer atoms than ESR finds. A real centre that hops or tunnels between like distortions shows their average, and one on another of the host's sites may differ.", "approximate_point_group": "C1", "shells": [{"nucleus": "⁸⁷Sr", "count": 1, "role": "the defect's own", "place_Å": "-1.33 1.42 -0.06", "from_the_nearest_atom_with_the_most_spin_Å": 2.32, "neighbours": "8 O at 2.32 to 3.12 Å", "spin_on_each_atom": {"HSE06": 0.022, "DD-PBE0": 0.022, "r²SCAN": 0.021, "PBEsol": 0.022}, "spin_in_its_sphere_in_HSE06": {"s": 0.007, "p": 0.014, "d": 0.013, "f": 0.003}, "isotropic_a_MHz": {"HSE06": -19.7, "DD-PBE0": -19.1, "r²SCAN": -24.4, "PBEsol": -14.0}, "axial_b_MHz": {"HSE06": -7.5, "DD-PBE0": -7.51, "r²SCAN": -7.66, "PBEsol": -7.68}, "principal_values_in_HSE06_MHz": [-34.7, -12.2, -12.2], "axis_of_b_in_HSE06": "0.44 0.82 0.35", "quadrupole_coupling_eQVzz/h_MHz": {"HSE06": 52.9, "DD-PBE0": 53.1, "r²SCAN": 56.1, "PBEsol": 52.5}, "η_in_HSE06": 0.72}, {"nucleus": "⁴⁵Sc", "count": 1, "role": "the defect's own", "place_Å": "1.33 -1.42 0.06", "from_the_nearest_atom_with_the_most_spin_Å": 3.75, "neighbours": "7 O at 2.02 to 2.27 Å", "spin_on_each_atom": {"HSE06": 0.0, "DD-PBE0": 0.0, "r²SCAN": 0.0, "PBEsol": 0.0}, "isotropic_a_MHz": {"HSE06": -0.01, "DD-PBE0": -0.03, "r²SCAN": -0.07, "PBEsol": -0.19}, "core's_part_of_a_in_HSE06_MHz": 0.0, "axial_b_MHz": {"HSE06": 0.26, "DD-PBE0": 0.26, "r²SCAN": 0.25, "PBEsol": 0.22}, "principal_values_in_HSE06_MHz": [0.51, -0.31, -0.25], "axis_of_b_in_HSE06": "0.95 -0.12 0.28", "quadrupole_coupling_eQVzz/h_MHz": {"HSE06": 20.3, "DD-PBE0": 20.3, "r²SCAN": 20.8, "PBEsol": 19.9}, "η_in_HSE06": 0.38}, {"nucleus": "¹⁷O", "count": 1, "role": "the one with the most spin in HSE06", "place_Å": "-2.22 -0.59 -0.81", "neighbours": "1 O at 2.08 Å, 1 Hf at 2.10 Å, 1 Zr at 2.12 Å and 1 Sr at 2.32 Å", "spin_on_each_atom": {"HSE06": 0.608, "DD-PBE0": 0.595, "r²SCAN": 0.569, "PBEsol": 0.505}, "spin_in_its_sphere_in_HSE06": {"s": 0.011, "p": 0.521}, "isotropic_a_MHz": {"HSE06": -57.3, "DD-PBE0": -52.8, "r²SCAN": -87.5, "PBEsol": -37.9}, "core's_part_of_a_in_HSE06_MHz": 84.3, "axial_b_MHz": {"HSE06": -98.1, "DD-PBE0": -96.0, "r²SCAN": -92.4, "PBEsol": -79.4}, "principal_values_in_HSE06_MHz": [-253, 41.3, 40.4], "axis_of_b_in_HSE06": "0.18 0.97 0.19", "quadrupole_coupling_eQVzz/h_MHz": {"HSE06": -10.1, "DD-PBE0": -9.8, "r²SCAN": -9.07, "PBEsol": -7.55}, "η_in_HSE06": 0.36}, {"nucleus": "¹⁷O", "count": 1, "place_Å": "-2.88 -2.50 -1.31", "from_the_nearest_atom_with_the_most_spin_Å": 2.08, "neighbours": "1 O at 2.08 Å, 2 Zr at 2.19 to 2.32 Å and 2 Hf at 2.20 to 2.25 Å", "spin_on_each_atom": {"HSE06": 0.344, "DD-PBE0": 0.347, "r²SCAN": 0.343, "PBEsol": 0.336}, "spin_in_its_sphere_in_HSE06": {"s": 0.011, "p": 0.298}, "isotropic_a_MHz": {"HSE06": -73.8, "DD-PBE0": -69.3, "r²SCAN": -85.4, "PBEsol": -50.9}, "core's_part_of_a_in_HSE06_MHz": 48.7, "axial_b_MHz": {"HSE06": -57.0, "DD-PBE0": -57.3, "r²SCAN": -56.7, "PBEsol": -53.4}, "principal_values_in_HSE06_MHz": [-188, -17.0, -16.6], "axis_of_b_in_HSE06": "0.35 0.92 0.17", "quadrupole_coupling_eQVzz/h_MHz": {"HSE06": -5.23, "DD-PBE0": -5.29, "r²SCAN": -5.13, "PBEsol": -4.85}, "η_in_HSE06": 0.27}, {"nucleus": "⁹¹Zr", "count": 1, "place_Å": "-4.30 -3.53 -2.61", "from_the_nearest_atom_with_the_most_spin_Å": 4.04, "neighbours": "7 O at 2.01 to 2.29 Å", "spin_on_each_atom": {"HSE06": 0.009, "DD-PBE0": 0.009, "r²SCAN": 0.009, "PBEsol": 0.01}, "spin_in_its_sphere_in_HSE06": {"s": 0.003, "p": 0.003, "d": 0.003, "f": 0.001}, "isotropic_a_MHz": {"HSE06": -19.1, "DD-PBE0": -19.0, "r²SCAN": -17.5, "PBEsol": -15.1}, "axial_b_MHz": {"HSE06": -5.25, "DD-PBE0": -5.41, "r²SCAN": -5.63, "PBEsol": -6.05}, "principal_values_in_HSE06_MHz": [-29.6, -13.9, -13.7], "axis_of_b_in_HSE06": "0.76 0.27 0.59", "quadrupole_coupling_eQVzz/h_MHz": {"HSE06": 24.4, "DD-PBE0": 24.5, "r²SCAN": 24.0, "PBEsol": 24.3}, "η_in_HSE06": 0.39}, {"nucleus": "¹⁷⁷Hf", "count": 1, "place_Å": "-4.06 -1.19 0.01", "from_the_nearest_atom_with_the_most_spin_Å": 2.1, "neighbours": "7 O at 2.02 to 2.24 Å", "spin_on_each_atom": {"HSE06": -0.013, "DD-PBE0": -0.012, "r²SCAN": -0.012, "PBEsol": -0.009}, "spin_in_its_sphere_in_HSE06": {"s": -0.001, "p": -0.001, "d": -0.013}, "isotropic_a_MHz": {"HSE06": -25.4, "DD-PBE0": -24.1, "r²SCAN": -22.8, "PBEsol": -18.5}, "axial_b_MHz": {"HSE06": -0.82, "DD-PBE0": -0.8, "r²SCAN": -0.79, "PBEsol": -0.71}, "principal_values_in_HSE06_MHz": [-27.1, -25.3, -23.9]}, {"nucleus": "⁹¹Zr", "count": 1, "place_Å": "-1.58 -1.20 -2.74", "from_the_nearest_atom_with_the_most_spin_Å": 2.12, "neighbours": "7 O at 2.02 to 2.32 Å", "spin_on_each_atom": {"HSE06": -0.013, "DD-PBE0": -0.012, "r²SCAN": -0.011, "PBEsol": -0.008}, "spin_in_its_sphere_in_HSE06": {"s": -0.003, "d": -0.01}, "isotropic_a_MHz": {"HSE06": 15.0, "DD-PBE0": 13.9, "r²SCAN": 12.3, "PBEsol": 10.5}, "axial_b_MHz": {"HSE06": 0.89, "DD-PBE0": 0.85, "r²SCAN": 0.82, "PBEsol": 0.76}, "principal_values_in_HSE06_MHz": [16.8, 15.0, 13.3], "quadrupole_coupling_eQVzz/h_MHz": {"HSE06": -23.3, "DD-PBE0": -23.1, "r²SCAN": -22.6, "PBEsol": -21.7}, "η_in_HSE06": 0.15}, {"nucleus": "¹⁷O", "count": 1, "place_Å": "-2.21 -5.14 -0.81", "from_the_nearest_atom_with_the_most_spin_Å": 4.56, "neighbours": "2 Hf at 2.04 to 2.13 Å and 1 Zr at 2.16 Å", "spin_on_each_atom": {"HSE06": 0.015, "DD-PBE0": 0.016, "r²SCAN": 0.023, "PBEsol": 0.034}, "spin_in_its_sphere_in_HSE06": {"p": 0.013}, "isotropic_a_MHz": {"HSE06": -2.55, "DD-PBE0": -2.49, "r²SCAN": -4.0, "PBEsol": -2.17}, "core's_part_of_a_in_HSE06_MHz": 2.17, "axial_b_MHz": {"HSE06": -2.68, "DD-PBE0": -2.94, "r²SCAN": -3.96, "PBEsol": -5.35}, "principal_values_in_HSE06_MHz": [-7.9, 0.17, 0.09], "axis_of_b_in_HSE06": "-0.39 0.83 -0.40", "quadrupole_coupling_eQVzz/h_MHz": {"HSE06": 1.49, "DD-PBE0": 1.42, "r²SCAN": 1.25, "PBEsol": 1.05}, "η_in_HSE06": 0.62}], "agreement_between_methods": {"about": "Each is against HSE06. The overlap is 1 − Σ|s − s′|/Σ(|s| + |s′|) over all atoms, and is 1 where their spins are the same. The counts and the mean are over the shells above that have a principal value of 5 MHz or more in HSE06, and the mean is of the changes' sizes, in the principal value whose axis lies nearest to that of HSE06's largest. DD-PBE0 has nearly HSE06's share of exact exchange in this host, so their agreement is little test.", "DD-PBE0": {"overlap_of_the_atoms'_spins": 0.99, "shells_with_the_same_sign_of_a": "7 of 7", "same_strongest_shell": true, "mean_change_in_the_largest_principal_value_percent": 4}, "r²SCAN": {"overlap_of_the_atoms'_spins": 0.96, "shells_with_the_same_sign_of_a": "7 of 7", "same_strongest_shell": true, "mean_change_in_the_largest_principal_value_percent": 16}, "PBEsol": {"overlap_of_the_atoms'_spins": 0.89, "shells_with_the_same_sign_of_a": "7 of 7", "same_strongest_shell": true, "mean_change_in_the_largest_principal_value_percent": 26}}, "host_crystal": {"space_group": "Pc", "primitive_cell_Å": ["0.0000 5.0511 0.0000", "-0.0077 0.0000 5.0781", "5.2654 0.0000 -0.0080"], "supercell_matrix": [[-2, 1, -1], [1, -2, -1], [-1, -2, 1]], "nearest_image_Å": 12.5}, "run_times": ["a rough start in PBEsol or PBEsol+U, an HSE06 relaxation, and the couplings in HSE06 and then in the three other methods, in VASP (144 atoms): 12,521 s on 16 vCPUs (AMD EPYC)."]}